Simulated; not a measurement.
{"formula": "NaPbTi2O6", "space_group": "C2/c", "property": "electric field gradients and quadrupole couplings", "method": {"name": "r²SCAN", "program": "dft", "known_error": "In our tests on 74 crystals, 83 quadrupole couplings of various elements lay typically 10% from the measured ones, and within 25% four times in five, though small ones can be far off."}, "notes": ["The gradients are for atoms at rest. Vzz is the tensor's principal value of largest size. A coupling is the size of eQVzz/h, for the isotope's tabulated quadrupole moment Q (Stone, IAEA, INDC(NDS)-0833, 2021). A site's number counts its element's sites in the structure's order.", "Spin–orbit coupling is left out, which can move the gradients at and beside Pb. In our tests it moved some heavy elements' by next to nothing, and Bi's in Bi₂Se₃ by over half.", "We haven't compared a gradient at Pb with measurement, so the known error doesn't cover it."], "caution": "Some of these results are doubtful; see the notes after them.", "structure": {"cell": {"a": 10.534, "b": 9.859, "c": 6.214, "beta": 111.44}, "sites": [["Na", "4e", 0, 0.2309, 0.25], ["Pb", "4e", 0, 0.5996, 0.25], ["Ti", "8f", 0.1931, 0.0828, 0.7286], ["O", "8f", 0.1186, 0.4182, 0.1487], ["O", "8f", 0.1332, 0.2496, 0.656], ["O", "8f", 0.1379, 0.0123, 0.9551]], "relaxed_in": "r²SCAN", "starting_structure": "a calculated one from the Alexandria database"}, "values": {"sites": {"Na": {"Vzz_1e21_V_per_m2": -1.1, "asymmetry": 0.69, "Vzz_axis": "towards a neighbouring O", "isotope": "23Na", "quadrupole_coupling_size_MHz": 2.77, "highest_NQR_line_MHz": 1.49}, "Pb": {"Vzz_1e21_V_per_m2": 8.92, "asymmetry": 0.94}, "Ti": {"Vzz_1e21_V_per_m2": 2.52, "asymmetry": 0.87, "isotope": "49Ti", "quadrupole_coupling_size_MHz": 15.1, "highest_NQR_line_MHz": 2.97}, "O1": {"Vzz_1e21_V_per_m2": 7.02, "asymmetry": 0.54, "isotope": "17O", "quadrupole_coupling_size_MHz": 4.34, "highest_NQR_line_MHz": 1.24}, "O2": {"Vzz_1e21_V_per_m2": 4.82, "asymmetry": 0.12, "isotope": "17O", "quadrupole_coupling_size_MHz": 2.98, "highest_NQR_line_MHz": 0.892}, "O3": {"Vzz_1e21_V_per_m2": 1.29, "asymmetry": 0.08, "isotope": "17O", "quadrupole_coupling_size_MHz": 0.799, "highest_NQR_line_MHz": 0.239}}}, "ground_state": {"method": "r²SCAN", "program": "dft", "energy_above_hull_meV_per_atom": 114, "magnetic_order": "none"}, "notes_on_the_results": {"notes": ["At Pb, Ti, O1, O2 and O3, a coarser mesh of k-points may change the gradient by up to a quarter, or by 0.04 × 10²¹ V/m² where it is small.", "Where the asymmetry is near 1, Vzz's sign and axis say little.", "The remaining notes are on the crystal's structure and ground state.", "The ground state's bands, in r²SCAN, touch or overlap only slightly, and that functional can close a real gap."]}, "run_times": {"this_property": ["r²SCAN single point with electric field gradients, 2 runs (20 atoms): 10 s (288 k-points) and 18 s (640 k-points) on 16 vCPUs (AMD EPYC)."]}}